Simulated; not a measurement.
{"formula": "In2O3", "space_group": "Ia-3", "property": "core-level binding energy in X-ray photoemission", "of": {"line": "In 3d5/2"}, "method": {"name": "HSE06 without the valence electrons' spin–orbit coupling, with a core electron taken out of one atom in a supercell of 40 atoms, and the valence electrons relaxed (ΔSCF)", "program": "dft", "known_error": "In our tests without moments, this calculation in HSE06 put 15 measured lines of elements past Ti too low by 0.4 to 2.8 eV, so only differences between one element's crystals should be set against measurements."}, "notes": ["The hole leaves the supercell charged. The DFT code adds 0.60 eV for its periodic images, with the electrons' permittivity of 4.3 that it gives in r²SCAN.", "Counted from the valence band's top, an energy tells as much of that top as of the atom's charge, and a spectrum that is counted from the Fermi level would lie higher.", "The sites of In are numbered as the structure lists them, and a value without a site is the mean over its atoms.", "The energies are the calculation's own, with no measured line to set their scale. In the supercell, the DFT code's search for a lower state of the electrons was off. Satellites, vibrations and surfaces are left out.", "The remaining notes are on the crystal's structure and ground state.", "The gap of an oxide of Zn, Cd, In or tetravalent Sn in r²SCAN is often half the real one."], "structure": {"cell": {"a": 10.158}, "sites": [["In", "8a", 0, 0, 0], ["In", "24d", 0.2839, 0, 0.25], ["O", "48e", 0.0954, 0.1402, 0.6321]], "relaxed_in": "r²SCAN", "starting_structure": "a measured one from the Crystallography Open Database"}, "values": {"binding_energy_from_the_valence_band_top_eV": 439.17, "binding_energy_from_the_valence_band_top_by_site_eV": {"In1": 439.13, "In2": 439.18}, "counted_from": "the valence band's top"}, "ground_state": {"method": "r²SCAN", "program": "dft", "energy_above_hull_meV_per_atom": 0, "magnetic_order": "none"}, "notes_on_the_results": {"notes": ["The same calculation in plain r²SCAN gives a mean of 442.20 eV. Part of that difference is the core's own, and alike in all of the element's crystals."]}, "run_times": {"this_property": ["HSE06 single point (40 atoms, 3×3×3 k-mesh): 45 s on 16 vCPUs (AMD EPYC).", "r²SCAN DFPT permittivity and Born charges with their ground state (40 atoms, 32 k-points, 32-point k-mesh for the density and further k-points of its own for the field's response): 72 s on 16 vCPUs (AMD EPYC).", "pydefect, image-charge correction: 2 s on 4 vCPUs (AMD EPYC).", "HSE06 ΔSCF core-level binding energy from a ground state and a spin-polarised core-hole run, 2 runs (40 atoms, 3×3×3 k-mesh): 8.8 to 29 min each on 16 vCPUs (AMD EPYC).", "r²SCAN single point (40 atoms, 3×3×3 k-mesh): 13 s on 4 vCPUs (AMD EPYC).", "r²SCAN ΔSCF core-level binding energy from a ground state and a spin-polarised core-hole run, 2 runs (40 atoms, 3×3×3 k-mesh): 22 to 50 s each on 16 vCPUs (AMD EPYC).", "Together these used 11 vCPU-hours."]}}